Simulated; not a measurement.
{"formula": "MoC", "space_group": "P-6m2", "property": "phonon-limited electrical resistivity", "method": {"name": "Harmonic phonons and their coupling to the electrons by linear response in r²SCAN, without spin–orbit coupling, and then the Boltzmann equation, whose result our own script scales to the converged plasma energy", "program": "dft", "known_error": "In our tests it gave 0.35 to 1.6 times the measured resistivities of 37 compounds, and typically 0.85 times."}, "notes": ["The mesh of phonons stands for a supercell 12 Å wide. The electrons' smearing of 0.4 eV, with which the phonons were calculated, can hide a weak charge-density wave.", "The resistivity that is given without an axis is the inverse of the conductivity's mean over directions, the mean free path is a mean too, and the plasma energy a root mean square.", "In our tests on 20 superconductors, λ in r²SCAN was typically 1.5 times the value inferred from experiment."], "values": {"resistivity_300K_microohm_cm": 8.4, "resistivity_by_axis_300K_microohm_cm": {"a": 7.8, "c": 10}, "resistivity_rise_300K_percent_per_K": 0.54, "resistivity_77K_microohm_cm": 0.33, "resistivity_of_8nm_wire_along_best_of_three_axes_300K_microohm_cm": 22, "current_weighted_mean_free_path_300K_nm": 23, "drude_lifetime_300K_fs": 33, "electronic_thermal_conductivity_by_wiedemann_franz_300K_W_per_m_K": 87, "plasma_energy_eV": 4.2, "root_mean_square_fermi_speed_1e6_m_per_s": 0.6, "states_of_both_spins_at_fermi_level_per_eV_per_atom": 0.19, "electron_phonon_coupling_lambda": 0.18, "transport_electron_phonon_coupling": 0.19, "phonon_energy_below_which_half_of_the_transport_coupling_lies_meV": 62}, "measured": ["Measured on MoC (phase not stated): electron–phonon coupling constant 0.67.", "Measured on MoC (hexagonal): resistivity 50 μΩ cm.", "Measured on MoC (fcc, Fm-3m): resistivity 49 μΩ cm.", "Measured on MoC (phase not stated): resistivity 49 μΩ cm (293 K)."], "structure": {"cell": {"a": 2.911, "c": 2.817}, "sites": [["Mo", "1a", 0, 0, 0], ["C", "1d", "1/3", "2/3", 0.5]], "relaxed_in": "r²SCAN", "starting_structure": "a calculated one from the Materials Project"}, "ground_state": {"method": "r²SCAN", "program": "dft", "energy_above_hull_meV_per_atom": 0, "magnetic_order": "none"}, "notes_on_the_results": {"notes": ["In μΩ cm, the resistivity is 1207 times the transport coupling, λ_tr, over the square of the plasma energy in eV, times 0.70 for how fully 300 K excites the phonons, and times 0.91 for the rest: the current favours the states that scatter least, and the bands change within kT of the Fermi level. The rise with temperature and the value at 77 K are by Ziman's formula, which at 77 K lay 10 to 80% above the full Boltzmann equation in our tests.", "The wire is a square one along a, the best of three directions at right angles, whose walls scatter every electron diffusely.", "The mean free path isn't scaled to the converged plasma energy, and its convergence with the mesh for the Fermi surface wasn't checked. With an eighth of the points on the mesh for the Fermi surface, the resistivity comes out within 1%, and changes by up to 3% along single directions, and the wire's differs by 1%. The full mesh's density of states is within 3% of the converged one. The phonons' own mesh wasn't refined. The phonons were calculated directly at only some of the wavevectors that would double the primitive cell, so an instability there could be missed. They are only interpolated at q = (0, 0, 0.5) and q = (0.5, 0, 0.5) in the reciprocal axes of the cell that is given."]}, "run_times": {"this_property": ["r²SCAN single point (2 atoms, 8×8×8 k-mesh): 2 s on 4 vCPUs (AMD EPYC).", "r²SCAN relaxation, 2 runs (2 atoms): 11 s (12,696 k-points, 3 steps) and 16 s (5,202 k-points, 4 steps) on 4 vCPUs.", "r²SCAN DFPT electron–phonon coupling with its ground state, Boltzmann resistivity and Eliashberg equations (2 atoms, 2,160 k-points, 80-point q-mesh, 80,000-point fine k- and q-mesh): 5.9 min on 16 vCPUs (AMD EPYC).", "Together these used 97 vCPU-minutes."]}}